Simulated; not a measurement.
{"formula": "SrNiGa", "space_group": "P4/nmm", "property": "orbital make-up of the electronic states", "method": {"name": "r²SCAN, with Löwdin's projections of the states", "program": "our DFT code", "known_error": "In our tests on 61 crystals, our DFT code and VASP agreed within 0.05 eV on a centre and 1 point on a share nine times in ten, but another choice of orbitals often changes a share by 10 to 60% of itself, and typically moves a centre by 0.1 eV, or by 0.3 for an early metal's d and 0.7 for a metal's p."}, "notes": ["Our DFT code projects the states on free atoms' orbitals, made orthogonal by Löwdin's method, and our own script averages over energy, so counts and shares are approximate.", "A shell's centre is the mean energy of the middle 80% of its filled states, over all its element's atoms, and its marks are the means around their 10% and 90% points. Its count includes its share of the bonds, so a formally empty shell has one too.", "Energies are from the Fermi level, and states are counted down to −12 eV, or −17 for Ga 4s and Ga 4p. A shell may have gaps between its marks, so its centre is a mean and needn't be a level. Weight in a distant band can pull a mark far out, and the centre too.", "Densities of states are of both spins, and are converged to about 5%, except beside narrow peaks and in dips. Those at the Fermi level are averaged over about 0.1 eV, so beside a steep edge they take in its tail.", "The rest of the states lies in shells that aren't named, such as most elements' outer s, or in no orbital, as between the atoms. Most metals' empty p shells aren't projected on, so their neighbours' counts and shares take in part of that weight.", "The empty d shell of Sr is projected on for the shares, and not for the counts.", "The d shell of Sr is wide enough to take in part of the neighbours' states, so its weight at the Fermi level can be too high."], "structure": {"origin_choice": 2, "cell": {"a": 4.342, "c": 7.353}, "sites": [["Sr", "2c", 0.25, 0.25, 0.3067], ["Ni", "2a", 0.75, 0.25, 0], ["Ga", "2c", 0.25, 0.25, 0.8552]], "relaxed_in": "r²SCAN", "starting_structure": "a calculated one from the Alexandria database"}, "values": {"filled_shells": {"Ni 3d": {"electrons_per_atom": 9.0, "centre_eV": -1.82, "lower_mark_eV": -2.8, "upper_mark_eV": -0.9}, "Ga 4s": {"electrons_per_atom": 1.5, "centre_eV": -6.5, "lower_mark_eV": -8.0, "upper_mark_eV": -2.8}, "Ga 4p": {"electrons_per_atom": 2.8, "centre_eV": -2.29, "lower_mark_eV": -4.2, "upper_mark_eV": -0.5}}, "states_at_the_fermi_level_per_eV_per_atom": 0.72, "mean_states_per_eV_per_atom_in_ranges_from_the_fermi_level": {"−1.5 to 0 eV": 0.91, "−0.3 to 0 eV": 0.62, "0 to 0.3 eV": 0.73, "0 to 1.5 eV": 0.67}, "shares_at_the_fermi_level_percent": {"Ga 4p": 31, "Ni 3d": 29, "Sr 4d": 28, "Ga 4s": 2, "the rest": 10}, "states_at_the_fermi_level_per_eV_per_atom_of_its_element": {"Sr 4d": 0.61, "Ni 3d": 0.63, "Ga 4s": 0.038, "Ga 4p": 0.67}}, "ground_state": {"method": "r²SCAN", "program": "our DFT code", "energy_above_hull_meV_per_atom": 36, "magnetic_order": "none"}, "notes_on_the_results": {"notes": ["Within 1.5 eV of the Fermi level the density of states, per eV and atom and averaged over about 0.1 eV, is highest (2.17) at the lower end of that range. Within 1.5 eV of the Fermi level it is lowest (0.47) at −0.60 eV."]}, "run_times": {"this_property": ["Our DFT code, r²SCAN single point with density of states, 2 runs (6 atoms, 320 k-points, 2,025-point k-mesh for the density of states): 30 to 39 s each on 4 vCPUs (AMD EPYC).", "Of these, the runs added for the analysis of the shells (methods run: r²SCAN) used 2.6 vCPU-minutes.", "Of these, the runs added for the analysis of the Fermi level (methods run: r²SCAN) used 2.0 vCPU-minutes.", "A calculation may also rest on runs that weren't added for it."]}}